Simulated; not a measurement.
{"formula": "Cu3GaV4O14", "space_group": "P1", "property": "band gap", "method": {"name": "HSE06, without phonons or spin–orbit coupling", "program": "dft", "known_error": "In our tests on nine magnetic oxides of copper, HSE06's gap was always wider than the measured one, by 1.4 eV on average."}, "notes": ["Those differ slightly, which adds to the error of any difference between the runs, and can by itself fail a check.", "The least direct gap is taken within one spin.", "HSE06's band edges were sought on its k-mesh, at points where the ground state's bands lie at or near their edges, and where its own levels pointed to a narrower gap. So a place that symmetry doesn't fix is usually taken from those bands, and is only rough.", "HSE06 can hold up moments and open a false gap in a compound that is really a metal, as many with one d electron or a mixed valence are.", "Coordinates of k are in the reciprocal axes of the conventional cell.", "The remaining notes are on the crystal's structure and ground state.", "r²SCAN binds monovalent Cu in oxides too weakly against divalent Cu and the metal, by about 0.1 eV for each Cu atom in our test against measurement. So it makes Cu₂O unstable against CuO and Cu, though the real one is stable.", "r²SCAN+U can choose the wrong magnetic order, or give one to a crystal that really has none."], "caution": "Some of these results are doubtful; see the notes after them.", "structure": {"cell": {"a": 5.477, "b": 5.555, "c": 10.065, "alpha": 104.14, "beta": 102.86, "gamma": 94.17}, "sites": [["Cu", "1a", 0, 0, 0], ["Cu", "1a", 0.1589, 0.867, 0.5048], ["Cu", "1a", 0.634, 0.6257, 0.5343], ["Ga", "1a", 0.801, 0.495, 0.0376], ["V", "1a", 0.3884, 0.7614, 0.221], ["V", "1a", 0.3914, 0.7104, 0.8055], ["V", "1a", 0.8562, 0.2403, 0.3058], ["V", "1a", 0.9061, 0.2364, 0.7251], ["O", "1a", 0.0563, 0.0823, 0.387], ["O", "1a", 0.0854, 0.7495, 0.1135], ["O", "1a", 0.249, 0.9233, 0.8932], ["O", "1a", 0.2063, 0.4161, 0.7661], ["O", "1a", 0.3764, 0.7093, 0.3784], ["O", "1a", 0.4126, 0.7769, 0.6486], ["O", "1a", 0.5471, 0.061, 0.2522], ["O", "1a", 0.5445, 0.548, 0.1339], ["O", "1a", 0.683, 0.7003, 0.9135], ["O", "1a", 0.6929, 0.3711, 0.6353], ["O", "1a", 0.8575, 0.5237, 0.4155], ["O", "1a", 0.8356, 0.2249, 0.8885], ["O", "1a", 0.9205, 0.9495, 0.623], ["O", "1a", 0.9429, 0.2753, 0.1531]], "relaxed_in": "r²SCAN+U (U = 1 eV on V)", "starting_structure": "a guess, made by putting other elements into another crystal's structure, and relaxing or resizing it with learned potentials"}, "values": {"band_gap_eV": 0.18, "gap_type": "indirect", "valence_top_at": "zone-boundary point k = (0.5, 0.5, −0.5)", "conduction_bottom_at": "zone-boundary point k = (0, 0, 0.5)", "least_direct_gap_eV": 0.45, "least_direct_gap_at": "near k = (−0.52, 0.14, 0.27)", "sizes_of_the_largest_moments_within_atomic_spheres_μB": {"Cu": 0.74, "V": 0.41, "O": 0.12}}, "ground_state": {"method": "r²SCAN+U", "program": "dft", "energy_above_hull_meV_per_atom": 2, "band_gap_eV": 0.0, "magnetic_order": "ferromagnetic"}, "notes_on_the_results": {"notes": ["Both edges belong to the minority spin.", "HSE06's run for the gap ends with other moments than the ground state's: the moment on one V goes from 0.05 to 0.41 μB and some moments are opposed to the others.", "The remaining notes are on the crystal's structure and ground state.", "The crystal comes out as a metal with its U, which suits insulators: a U favours moments, and an order of charges or orbitals that would open a gap can be missed."]}, "run_times": {"this_property": ["HSE06 single point with band energies, 4 runs (22 atoms, 60 k-points, spin-polarised): from 2.7 min (bands at 12 k-points) to 3.4 min (bands at 14 k-points) on 32 vCPUs (AMD EPYC), summing to 13 min.", "PBEsol+U single point, 2 runs (22 atoms, 12 k-points, spin-polarised): 21 to 22 s each on 4 vCPUs (AMD EPYC).", "PBEsol+U search for the lowest filling of the orbitals (22 atoms, 12 k-points, spin-polarised, light settings): 49 s on 4 vCPUs (AMD EPYC).", "HSE06 single point with band energies (22 atoms, 60 k-points, bands at 12 k-points, spin-polarised): 44 min on 32 vCPUs (AMD EPYC).", "Together these used 30 vCPU-hours."]}}